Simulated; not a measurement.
{"formula": "LiBe2AlTe4", "space_group": "I-42m", "property": "band gap", "method": {"name": "HSE06, without phonons or spin–orbit coupling, but for the values that name the coupling", "program": "dft", "known_error": "In our tests on 150 semiconductors to which it gave 1 to 4 eV, HSE06 missed the measured gap by 0.3 eV on average, and was up to about 1 eV too narrow in ionic ones."}, "notes": ["The change that spin–orbit coupling makes to the gap is from HSE06 made self-consistent with it.", "In our tests on 16 gaps under 4 eV, HSE06 with the coupling was 0.2 eV narrower than measured on average, and it can be 1 eV narrower in an ionic crystal.", "Coordinates of k are in the reciprocal axes of the conventional cell."], "values": {"band_gap_eV": 2.83, "gap_type": "indirect, but nearly direct", "valence_top_at": "Γ", "conduction_bottom_at": "zone-boundary point k = (0, 0, 1)", "least_direct_gap_eV": 2.84, "least_direct_gap_at": "Γ", "band_gap_with_spin_orbit_eV": 2.51, "gap_type_with_spin_orbit": "indirect", "least_direct_gap_with_spin_orbit_eV": 2.54}, "structure": {"cell": {"a": 5.872, "c": 11.86}, "sites": [["Li", "2a", 0, 0, 0], ["Be", "4d", 0, 0.5, 0.25], ["Al", "2b", 0, 0, 0.5], ["Te", "8i", 0.2486, 0.2486, 0.3643]], "relaxed_in": "r²SCAN+rVV10", "starting_structure": "a calculated one from the Alexandria database"}, "ground_state": {"method": "r²SCAN+rVV10", "program": "dft", "energy_above_hull_meV_per_atom": 41, "band_gap_eV": 2.45, "band_gap_with_spin_orbit_eV": 2.16, "magnetic_order": "none"}, "run_times": {"this_property": ["HSE06 single point with band energies (8 atoms, 75 k-points, bands at 3 k-points): 20 s on 16 vCPUs (Intel Xeon).", "HSE06 single point (8 atoms, 16 k-points): 7 s on 16 vCPUs (Intel Xeon).", "HSE06+SOC single point (8 atoms, 16 k-points): 23 s on 16 vCPUs (Intel Xeon).", "Together these used 13 vCPU-minutes."]}}